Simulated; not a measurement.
{"step": "RhCl(CO)2* → Rh(CO)2* + Cl*", "covered_by": "CO*, 8 in the cell, or 7.5 a nm²", "face": "Rh(211)", "about": "Part of a network of reactions for the thermal atomic layer deposition of Rh on itself. The slab was cut from the crystal at rev-vdW-DF2's lattice (a = 3.811 Å), and is 8.4 Å thick, with its lowest 50% of atoms held. It has (111) terraces three atoms wide, between (100) steps. In rev-vdW-DF2's tests of this slab with Cl, CO and an adatom, a finer k-mesh than the energies' moved an energy of adsorption by up to 0.02 eV (1.3%), a wider cell (where the site was the same) by 0.006 eV (0.4%), and more held layers by 0.03 eV (1.7%), where the percentages are of those energies' mean size. The clean slab has no moment in rev-vdW-DF2, but r²SCAN+rVV10 has a magnetic state that is 2 meV an atom lower, which isn't used.", "method": "Plane-wave PAW DFT in our DFT code. rev-vdW-DF2 made the structures and vibrations, from starts that learned potentials proposed, and r²SCAN+rVV10, optB88-vdW and RPBE are single points on those structures. optB88-vdW is close kin to rev-vdW-DF2, so their agreement shows little. RPBE has no dispersion, so it binds large fragments too weakly, to the slab and to each other. A star marks what is adsorbed. Energies are electronic, with no zero-point energy unless they say so. PET-MAD ran with D3 dispersion. The slab is Rh72, with its lowest 36 atoms held, in a cell of 1.07 nm² by 25 Å, with a dipole correction. Its k-mesh is 2×2 shifted for structures and 3×3 for energies, which are extrapolated from a Gaussian smearing of 0.2 eV. Each energy had a search for lower electronic states. rev-vdW-DF2's also tested for a magnet, and the other methods have spin only where it found one. In a bond or a structure the slab's atoms are marked (s) and the layer's (l), and z is from the slab's highest atom under the layer alone. Atoms count as bonded within 1.22 times the sum of their covalent radii plus 0.1 Å, and hollows of different stacking aren't told apart. Wavenumbers are with the slab held still, so by the reduced mass the stretch of a bond to one of its atoms is too low, by up to about half where that atom is much the lighter. The layer is held still too, so the stretch of a heavy atom's bond to one of its light atoms can be several times too low. The layer's copies are spectators, and whatever the equation names is added to them. Every structure has that same count, which stay whole on the slab but are arranged anew, and its energy is taken against the layer alone, as its own search arranged it, which needn't be the lowest way. What is added can squeeze the spectators into the rest of a small cell, which can cost more than on a wide face at this coverage. Only a metal atom that is added, bare or in a complex, may bond to spectators, and not if one of its ligands is their like. Any other bond to one counts as another species, and so as another step. Whether such a layer would form, or last at a process's temperature, isn't tested here. Each reactant and product is at its lowest found, in a cell of its own with the whole layer. But RhCl(CO)2* was sought by landing the free molecule, so a lower form may lie behind a barrier. A path may pass through such a form, and the values still count from the given one.", "the_layer_alone_in_rev-vdW-DF2": {"copies_by_their_bonds": {"C to 2 Rh": 6, "C to 1 Rh": 2}}, "search": "The learned potential PET-MAD began 18 scans and 40 guesses with the bonds half made, tried tops in 96 further arrangements of the spectators, and refined the lowest. DFT tried 3 of its lowest paths, and a lower one may exist. Moves between sites, of the spectators too, are taken to be faster than the step.", "known_errors": ["Against 15 barriers of small molecules on Ru, Rh, Ir and NiAl, derived from measurements (three are those of functionals that match molecular beams, one of them RPBE), the mean absolute error was 0.41 eV (46% of the mean size) in rev-vdW-DF2, 0.50 (55%) in r²SCAN+rVV10, 0.35 (39%) in optB88-vdW and 0.16 (18%) in RPBE. On average rev-vdW-DF2 put the 7 from the gas 0.56 eV (77%) too low, the 5 splittings on the surface 0.29 eV (31%) too low and the 3 recombinations 0.28 eV (22%) too high. In rev-vdW-DF2, 29 differences between them of over 0.2 eV (0.87 on average) were 58% off, and 86% had the right sign. So rev-vdW-DF2 missed our pass mark (0.2 eV and 25%, with differences under 50% off and 85% right in sign). RPBE met it. Trends between faces are barely tested. No measured case had a halogen, a precursor or a large ligand, or was on Mo or a silicide.", "In all 26 whole reactions that were checked against tabulated enthalpies (of metal halides, carbonyls and RuO₄), all four methods put the way from the gaseous precursor to the film too far uphill, by a mean 1.6 to 1.9 eV a molecule (47% to 57% of the mean size). Their spread doesn't show this error, and how it's shared among the steps is unknown.", "That check is of clean faces. Among spectators only two values were checked, water's binding among O on Ru and CO's barrier to burning among O on Rh (with 0.44 of a layer, against the measured 0.5), and the mean absolute error was 0.18 eV (20% of the mean size) in rev-vdW-DF2, 0.33 (37%) in r²SCAN+rVV10, 0.18 (21%) in optB88-vdW and 0.27 (30%) in RPBE. These are too few for a pass.", "A lower arrangement may exist. A fragment that is no step's reactant has seldom had such a start.", "Of 161 random states and tops on covered faces, a search twice as long from another seed found one lower by over 0.1 eV for 29 (18%), by 1.12 eV at most, and only a higher one for 25. It found one for 1 of the 2 that had none.", "In 14 random cases with no spin in the narrower cells, VASP's r²SCAN+rVV10 gave the saddles' heights over their two ends within 0.008 eV of this program's on average (1.0% of their mean size), and 0.04 eV at worst."], "outcome": "The top is a saddle that was converged on DFT's forces, with a negative curvature along its mode. DFT relaxations from its two sides gave the structures before and after it. Those could stop at 0.05 eV/Å, so either may be a shelf and no true minimum.", "top_above_the_reactants_eV": {"covered": {"rev-vdW-DF2": 0.64, "r²SCAN+rVV10": 0.63, "optB88-vdW": 0.71, "RPBE": 0.86, "range": "0.23 eV, 32% of their mean size (0.08 eV without RPBE)"}}, "top_above_the_free_molecule_eV": {"covered": {"rev-vdW-DF2": -2.86, "r²SCAN+rVV10": -3.37, "optB88-vdW": -2.6, "RPBE": 0.02, "range": "3.39 eV, 153% of their mean size (0.77 eV without RPBE)", "signs": "too near zero to tell"}}, "rates": {"about": "By transition-state theory, at kT/h over the highest in free energy of the top and the two sides, with no tunnelling, diffusion or count of equivalent paths. Where two fragments meet, a constant is per site, and is to be multiplied by both coverages. The adsorbate's atoms vibrate harmonically on a rigid slab, with imaginary modes and those under 50 cm⁻¹ raised to that, which understates the entropy of what is loosely bound. They leave out the layer's own vibrations and the entropy of its arrangements. The products apart have no energy here, so no rise to them is counted.", "°C": [200, 300, 400], "forward": {"rev-vdW-DF2_zero_point_change_to_the_top_eV": -0.02, "rev-vdW-DF2_prefactor_over_the_top_at_300_°C_per_s": "6.2e+12", "log10_rate_constant_per_s": {"rev-vdW-DF2": [6.2, 7.4, 8.2], "r²SCAN+rVV10": [6.3, 7.5, 8.3], "optB88-vdW": [5.4, 6.7, 7.7], "RPBE": [3.9, 5.5, 6.6], "range": [2.4, 2.0, 1.7], "range_without_RPBE": [0.9, 0.8, 0.6]}}, "from_the_gas": {"about": "Of an ideal gas that is trapped at every collision, and then either leaves or takes this step, on 15 sites a nm². It assumes a free way to where the path begins, which may be a ready hole in the layer, so the real chance may be orders of magnitude lower.", "collisions_per_site_and_s_at_10_Pa": [5800.0, 5300.0, 4900.0], "log10_chance_per_collision_if_the_way_in_is_free": {"rev-vdW-DF2": [0.0, 0.0, 0.0], "r²SCAN+rVV10": [0.0, 0.0, 0.0], "optB88-vdW": [0.0, 0.0, 0.0], "RPBE": [-6.2, -6.0, -5.9], "range": [6.2, 6.0, 5.9], "range_without_RPBE": [0.0, 0.0, 0.0]}}}, "in_rev-vdW-DF2": {"apart": {"RhCl(CO)2*": "Rh to 5 Rh; C to 2 Rh; Cl to 1 Rh"}, "along_the_path": {"before": {"eV_against_the_top_on_the_structures_mesh": -0.54, "parting_Rh1–Cl6_Å": 2.43, "bonded": "Rh to 5 Rh; C to 2 Rh; Cl to 1 Rh"}, "top": {"eV_against_the_top_on_the_structures_mesh": 0.0, "parting_Rh1–Cl6_Å": 3.11, "bonded": "Rh to 5 Rh; C to 2 Rh; Cl to 2 Rh"}, "after": {"eV_against_the_top_on_the_structures_mesh": 0.0, "parting_Rh1–Cl6_Å": 3.3, "bonded": "Rh to 5 Rh; C to 2 Rh; Cl to 3 Rh"}}, "at_the_top": {"bonds_to_the_slab_Å": {"Rh1–Rh(s)": [2.62, 2.63, 2.68, 2.71, 2.73], "C4–Rh(s)": [2.1, 2.15], "Cl6–Rh(s)": [2.4, 2.59]}, "own_bonds_Å": {"Rh1–C2": 1.88, "C2–O3": 1.15, "Rh1–C4": 2.14, "C4–O5": 1.18}, "bader_charge_e": -0.37, "bader_charges_e": {"Rh1": 0.28, "C2": 1.0, "O3": -1.06, "C4": 0.79, "O5": -1.02, "Cl6": -0.35}, "work_function_eV": {"the_layer_alone": 6.65, "with_it": 6.89}, "wavenumbers_cm-1": "36i 65 72 102 106 113 136 146 193 206 259 336 357 379 408 448 1816 2017", "to_the_nearest_spectators_Å": ["C4–C(l) 2.85", "C4–C(l) 2.85", "C2–O(l) 3.13"], "structure_Å": "Rh1 0.00 0.00 0.72; C2 -0.12 1.26 2.11; O3 -0.16 2.00 2.98; C4 -1.25 -1.47 1.65; O5 -1.44 -1.73 2.78; Cl6 2.66 -1.61 0.85; Rh(s) -1.17 0.89 -1.55; Rh(s) 0.87 -0.81 -1.63; Rh(s) 1.21 1.72 -0.84; Rh(s) -0.52 -2.53 -0.01; Rh(s) -2.55 -0.77 0.08; Rh(s) 2.96 -2.51 -1.56; Rh(s) 3.30 0.00 -0.81; C(l) 0.06 -3.98 1.33; C(l) -3.58 0.16 1.56; O(l) -2.66 2.97 1.45"}}, "notes": ["On the clean face's lowest proposed path DFT found no saddle, as it only falls towards the products, so there is no top to compare."], "doubts": ["The barrier to getting through the layer from the gas has no estimate here, and may be what limits this step.", "Some of these results are doubtful; see the notes after them."], "notes_on_the_results": {"doubts": ["In rev-vdW-DF2 2 of 5 starts of RhCl(CO)2* on the clean face didn't stay as they were. The lowest of those became Rh(CO)2* + Cl*, 0.30 eV below the given state, which may be short-lived.", "On PET-MAD 28 of 112 starts of RhCl(CO)2* on the clean face broke up, so it may split as it lands. Its state is only the lowest that stayed whole."]}, "run_times": ["a search for a fragment's layers with the learned potential PET-MAD (116 atoms): 4,606 s on 16 vCPUs (AMD EPYC).", "anneals by molecular dynamics, and relaxations with a learned potential, and not DFT (88 atoms): 106 s on one shared H100.", "relaxations with a learned potential, and not DFT (88 atoms): 1 s on one shared H100.", "rev-vdW-DF2 relaxation of a slab in our DFT code, 4 runs (88 atoms): 237 to 259 s each on 16 vCPUs (AMD EPYC).", "rev-vdW-DF2 single point on a slab in our DFT code, with a search for lower electronic states, 3 runs (88 to 94 atoms): 57 to 557 s each on 16 vCPUs (AMD EPYC, Intel Xeon).", "a search for a fragment's poses with the learned potential PET-MAD (78 atoms): 1,270 s on 16 vCPUs (AMD EPYC).", "a search for a step's saddles with the learned potential PET-MAD, 2 runs (78 to 94 atoms): 686 to 1,634 s each on 16 vCPUs (AMD EPYC, Intel Xeon).", "a search for a fragment's poses among spectators with the learned potential PET-MAD (94 atoms): 680 s on 16 vCPUs (AMD EPYC).", "rev-vdW-DF2 search for a saddle and its ends in our DFT code, with the learned potential PET-MAD choosing the steps (94 atoms): 1,287 s on 16 vCPUs (Intel Xeon).", "r²SCAN+rVV10 single point on a slab in our DFT code, with a search for lower electronic states, 2 runs (88 to 94 atoms): 171 to 312 s each on 16 vCPUs (AMD EPYC).", "optB88-vdW single point on a slab in our DFT code, with a search for lower electronic states, 2 runs (88 to 94 atoms): 52 to 61 s each on 16 vCPUs (AMD EPYC).", "RPBE single point on a slab in our DFT code, with a search for lower electronic states, 2 runs (88 to 94 atoms): 42 to 52 s each on 16 vCPUs (AMD EPYC).", "rev-vdW-DF2 force constants of an adsorbate by finite differences in our DFT code (94 atoms): 2,097 s on 16 vCPUs (Intel Xeon)."]}